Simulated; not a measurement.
{"formula": "MnAu6Ga2", "space_group": "C2/c", "property": "relaxed structure and formation energy", "method": {"name": "r²SCAN", "program": "dft", "known_error": "On magnetic metals in our tests, it missed measured formation enthalpies by 0.08 eV per atom and volumes by 2% on average. Its competing phases and elements may have used any of our builds. Put on one zero, their energies agreed within 0.13 meV per atom in nine of ten, but about one magnetic run in fifty ended in another state."}, "notes": ["A learned potential took the relaxation's first steps, and DFT finished it. No distortion of lower symmetry was looked for, except any that an order of spins or orbitals brings, so the crystal may be unstable against one.", "The values with spin–orbit coupling rest on a further run, with no atom moved and the spins started along c. All the others leave it out.", "The hull is built from a list of measured and predicted phases of these elements, in the same method. Most of those were relaxed by a learned potential and then loosely by DFT, which in a few left the potential's cell as it was.", "In our tests the cohesive energies of 22 transition metals missed by 0.4 eV per atom on average, and a compound carries its elements' errors in proportion.", "The states at the Fermi level are averaged over about 0.1 eV.", "A label such as Au1 counts that element's sites, in the structure's order.", "The formation energy is relative to antiferromagnetic δ-Mn (lower in r²SCAN than its usual form), fcc Au and α-Ga.", "Our list of phases has no other structure of this formula, so none was compared.", "r²SCAN can give a metal moments that are too large, or that the real one lacks, and can choose the wrong order."], "caution": "Some of these results are doubtful; see the notes after them.", "values": {"formation_energy_eV_per_atom": -0.141, "energy_above_hull_meV_per_atom": 68, "cohesive_energy_eV_per_atom": 3.41, "band_gap_eV": 0.0, "states_at_fermi_level_per_eV_per_atom": 0.3, "unenhanced_sommerfeld_coefficient_mJ_per_K2_per_mol_of_atoms": 0.71, "density_g_per_cm3": 14.46, "volume_Å3_per_atom": 17.56, "magnetic_order": "ferromagnetic", "kind_of_order_is_decided_in_this_method": false, "net_moment_μB_per_formula_unit": 4.47, "formation_energy_with_spin_orbit_eV_per_atom": -0.146, "band_gap_with_spin_orbit_eV": 0.0, "states_at_fermi_level_with_spin_orbit_per_eV_per_atom": 0.3, "dimensions_of_bonding": 3, "is_polar": false, "nearest_neighbours_Å": {"Au–Ga": 2.58, "Mn–Au": 2.73}, "neighbours": {"Mn": "8 Au at 2.73 to 2.80 Å, 2 Mn at 3.30 Å and 2 Ga at 3.32 Å", "Au1": "3 Ga (1 at 2.64, 1 at 2.71 and 1 at 2.95 Å), 1 Mn at 2.76 Å and 7 Au at 2.89 to 3.04 Å", "Au2": "1 Ga at 2.58 Å, 3 Mn (1 at 2.73, 1 at 2.77 and 1 at 2.80 Å) and 6 Au at 2.88 to 3.19 Å", "Au3": "4 Ga at 2.63 to 2.89 Å and 7 Au at 2.89 to 3.19 Å", "Ga": "8 Au at 2.58 to 2.95 Å and 1 Mn at 3.32 Å"}, "shortest_distances_of_other_pairs_Å": {"Ga–Ga": 3.57}, "lowest_mixture_of_other_formulas": [{"formula": "Au3Ga2", "space_group": "Pnma", "share_of_atoms": 0.556, "formation_energy_eV_per_atom": -0.187, "structure_is_from": "Alexandria"}, {"formula": "MnAu4", "space_group": "I4/m", "share_of_atoms": 0.278, "formation_energy_eV_per_atom": -0.199, "structure_is_from": "the Materials Project"}, {"formula": "MnAu2", "space_group": "I4/mmm", "share_of_atoms": 0.167, "formation_energy_eV_per_atom": -0.299, "structure_is_from": "the Materials Project"}], "energy_above_that_mixture_meV_per_atom": 68}, "structure": {"cell": {"a": 16.234, "b": 9.197, "c": 4.283, "beta": 98.76}, "sites": [["Mn", "4e", 0, 0.1365, 0.25], ["Au", "8f", 0.0645, 0.3888, 0.5379], ["Au", "8f", 0.1061, 0.1045, 0.8047], ["Au", "8f", 0.246, 0.1052, 0.3557], ["Ga", "8f", 0.1599, 0.3373, 0.1039]], "relaxed_in": "r²SCAN", "before_relaxation": {"source": "a calculated one from the Alexandria database", "space_group": "C2/c", "cell": {"a": 14.697, "b": 9.539, "c": 4.606, "beta": 99.17}, "sites": [["Mn", "4e", 0, 0.1378, 0.25], ["Au", "8f", 0.0656, 0.3874, 0.5324], ["Au", "8f", 0.1006, 0.1121, 0.8012], ["Au", "8f", 0.2344, 0.1086, 0.3665], ["Ga", "8f", 0.1627, 0.3473, 0.0887]]}}, "notes_on_the_results": {"notes": ["The magnetic order is undecided, since the lowest states are too close to rank with confidence."]}, "run_times": {"relaxation_and_ground_state": ["The learned potential PET-OMat, first guess at the structure, which DFT may not use (18 atoms): 14 s on 4 vCPUs (Intel Xeon).", "r²SCAN single point (18 atoms, 36 k-points, spin-polarised): 60 s on 4 vCPUs (Intel Xeon).", "r²SCAN single point, 19 runs (spin-polarised): from 14 s (18 atoms, 112 k-points, light settings) to 2.3 min (36 atoms, 60 k-points, light settings) on 16 vCPUs, summing to 17 min.", "r²SCAN relaxation, 6 runs (spin-polarised): from 53 s (18 atoms, 135 k-points, 2 steps) to 3.6 min (36 atoms, 72 k-points, 9 steps) on 16 vCPUs (Intel Xeon), summing to 10 min.", "r²SCAN relaxation (18 atoms, 135 k-points, spin-polarised, 6 steps): 16 min on 32 vCPUs (Intel Xeon).", "r²SCAN single point, 2 runs (18 atoms, 324 k-points, spin-polarised): 9.8 to 11 min each on 32 vCPUs (Intel Xeon).", "r²SCAN single point with band energies (18 atoms, 324 k-points, bands at 220 k-points, spin-polarised): 2.6 min on 16 vCPUs (Intel Xeon).", "r²SCAN single point with density of states (18 atoms, 60 k-points, 480-point k-mesh for the density of states, spin-polarised): 61 s on 16 vCPUs (Intel Xeon).", "r²SCAN+SOC single point with density of states (18 atoms, 60 k-points, 480-point k-mesh for the density of states): 4.5 min on 16 vCPUs (Intel Xeon).", "Together these used 29 vCPU-hours."]}}